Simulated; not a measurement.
{"formula": "WMoCr4", "space_group": "F-43m", "property": "relaxed structure and formation energy", "method": {"name": "r²SCAN", "program": "dft", "known_error": "On alloys and other crystals with few anions or none in our tests, it missed measured formation enthalpies by 0.05 eV per atom and volumes by 1.5% on average. Its competing phases and elements may have used any of our builds. Put on one zero, their energies agreed within 0.13 meV per atom in nine of ten, but about one magnetic run in fifty ended in another state."}, "notes": ["A learned potential took the relaxation's first steps, and DFT finished it. No distortion of lower symmetry was looked for, except any that an order of spins or orbitals brings, so the crystal may be unstable against one.", "The values with spin–orbit coupling rest on a further run, with no atom moved. All the others leave it out.", "The hull is built from a list of measured and predicted phases of these elements, in the same method. Most of those were relaxed by a learned potential and then loosely by DFT, which in a few left the potential's cell as it was.", "In our tests the cohesive energies of 22 transition metals missed by 0.4 eV per atom on average, and a compound carries its elements' errors in proportion.", "The states at the Fermi level are averaged over about 0.1 eV.", "The formation energy is relative to bcc W, bcc Mo and antiferromagnetic bcc Cr.", "Our list of phases has no other structure of this formula, so none was compared.", "r²SCAN puts the magnetic metals Cr, Fe and Co too low in energy beside many of their compounds, so one that has been made can seem unstable, most of all where that element is among its competing phases. In our tests, the formation energies of CoSb, Co₂P, Zr₂Co, HfCo₂, FeGe, FeSi and Cr₃Si lay about 0.1 to 0.2 eV per atom above measured ones, but those of Pt's alloys with Cr or Fe (CrPt₃, FePt, FePt₃ and Fe₃Pt) lay about as far below."], "values": {"formation_energy_eV_per_atom": 0.287, "energy_above_hull_meV_per_atom": 289, "cohesive_energy_eV_per_atom": 4.3, "band_gap_eV": 0.0, "states_at_fermi_level_per_eV_per_atom": 1.35, "unenhanced_sommerfeld_coefficient_mJ_per_K2_per_mol_of_atoms": 3.19, "density_g_per_cm3": 10.46, "volume_Å3_per_atom": 12.91, "magnetic_order": "none", "formation_energy_with_spin_orbit_eV_per_atom": 0.285, "band_gap_with_spin_orbit_eV": 0.0, "states_at_fermi_level_with_spin_orbit_per_eV_per_atom": 1.32, "dimensions_of_bonding": 3, "is_polar": false, "nearest_neighbours_Å": {"Cr–Cr": 2.39, "Mo–Cr": 2.81, "W–Cr": 2.81}, "neighbours": {"W": "12 Cr at 2.81 Å and 4 Mo at 2.93 Å", "Mo": "12 Cr at 2.81 Å and 4 W at 2.93 Å", "Cr": "6 Cr at 2.39 Å, 3 W at 2.81 Å and 3 Mo at 2.81 Å [icosahedron]"}, "lowest_mixture_of_other_formulas": [{"formula": "Cr", "share_of_atoms": 0.667}, {"formula": "WMo", "space_group": "Pm-3m", "share_of_atoms": 0.333, "formation_energy_eV_per_atom": -0.008, "structure_is_from": "OQMD"}], "energy_above_that_mixture_meV_per_atom": 289}, "structure": {"cell": {"a": 6.767}, "sites": [["W", "4a", 0, 0, 0], ["Mo", "4c", 0.25, 0.25, 0.25], ["Cr", "16e", 0.6251, 0.6251, 0.6251]], "relaxed_in": "r²SCAN", "before_relaxation": {"source": "a calculated one from the Alexandria database", "space_group": "F-43m", "cell": {"a": 6.809}, "sites": [["W", "4a", 0, 0, 0], ["Mo", "4c", 0.25, 0.25, 0.25], ["Cr", "16e", 0.6251, 0.6251, 0.6251]]}}, "notes_on_the_results": {"notes": ["No lower state came from starting with parallel or opposed spins."]}, "run_times": {"relaxation_and_ground_state": ["The learned potential PET-OMat, first guess at the structure, which DFT may not use (6 atoms): 9 s on 4 vCPUs (AMD EPYC).", "r²SCAN single point, 19 runs: from 8 s (6 atoms, 432 k-points, light settings) to 75 s (12 atoms, 216 k-points, spin-polarised, light settings) on 4 vCPUs (Intel Xeon), summing to 11 min.", "r²SCAN relaxation, 3 runs (6 atoms): from 11 s (8×8×8 k-mesh, 4 steps) to 33 s (432 k-points, spin-polarised, 6 steps) on 4 vCPUs (Intel Xeon), summing to 76 s.", "r²SCAN relaxation, 3 runs (12 atoms): from 13 s (256 k-points, 6 steps) to 36 s (216 k-points, spin-polarised, 9 steps) on 16 vCPUs (AMD EPYC), summing to 83 s.", "r²SCAN single point with band energies (6 atoms, 8×8×8 k-mesh, bands at 108 k-points): 22 s on 4 vCPUs (Intel Xeon).", "r²SCAN single point with density of states (6 atoms, 6×6×6 k-mesh, 12×12×12 k-mesh for the density of states): 14 s on 4 vCPUs (Intel Xeon).", "r²SCAN+SOC single point with density of states (6 atoms, 6×6×6 k-mesh, 12×12×12 k-mesh for the density of states): 17 s on 16 vCPUs (Intel Xeon).", "Together these used 80 vCPU-minutes."]}}